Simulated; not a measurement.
{"formula": "AcMg6In2", "space_group": "P4/mmm", "property": "plasma frequency and Fermi velocity", "method": {"name": "r²SCAN", "program": "The DFT code and BoltzTraP2 26.3.1", "known_error": "In our tests on 28 metals, its plasma frequencies missed the measured ones by 13% in the median and were mostly too high, most of all in the magnets Fe and FeSn, at 1.7 and 2.6 times the measured."}, "notes": ["BoltzTraP2 interpolated the bands from 3915 irreducible k-points. The sums over the Fermi surface are at 300 K, without spin–orbit coupling. The plasma frequency is Drude's, unscreened. All electrons are taken to have one mean free path λ, which isn't calculated. Correlations that make electrons heavier are left out."], "values": {"plasma_frequency_eV": 4.8, "rms_fermi_velocity_1e5_m_per_s": 8.07, "resistivity_times_mean_free_path_1e-16_ohm_m2": 18.0, "lowest_plasma_frequency_eV": 4.67, "highest_plasma_frequency_eV": 5.06, "resistivity_times_mean_free_path_along_best_axis_1e-16_ohm_m2": 16.1, "resistivity_times_mean_free_path_along_worst_axis_1e-16_ohm_m2": 19.0}, "structure": {"cell": {"a": 4.694, "c": 10.481}, "sites": [["Ac", "1a", 0, 0, 0], ["Mg", "1b", 0, 0, 0.5], ["Mg", "1d", 0.5, 0.5, 0.5], ["Mg", "4i", 0, 0.5, 0.2985], ["In", "2h", 0.5, 0.5, 0.1362]], "relaxed_in": "r²SCAN", "starting_structure": "a calculated one from the Alexandria database"}, "ground_state": {"method": "r²SCAN", "program": "dft", "energy_above_hull_meV_per_atom": 18, "magnetic_order": "none"}, "notes_on_the_results": {"notes": ["The plasma frequency is 4.67 eV in the ab plane and 5.06 along c, with a root mean square of 4.80. On their own k-mesh, these sums have 0.35 states per eV and atom at the Fermi level.", "The resistivity times λ is 19.0 × 10⁻¹⁶ Ω m² in the ab plane and 16.1 along c, with a harmonic mean of 18.0."]}, "run_times": {"this_property": ["r²SCAN single point with band energies (9 atoms, 196 k-points, bands at 40 k-points): 25 s on 4 vCPUs (Intel Xeon).", "r²SCAN single point with band energies, 11 runs (9 atoms, 196 k-points): from 9 s (bands at 228 k-points) to 2.8 min (bands at 1,957 k-points) on 16 vCPUs, summing to 10 min.", "BoltzTraP2, band interpolation and Boltzmann transport, 5 runs (9 atoms): from 9 s (7 bands, 40 irreducible k-points) to 23 s (8 bands, 1,470 irreducible k-points) on 4 vCPUs (AMD EPYC), summing to 74 s.", "BoltzTraP2, band interpolation and Boltzmann transport (9 atoms, 8 bands, 3,915 irreducible k-points): 77 s on 32 vCPUs (Intel Xeon).", "Together these used 3.5 vCPU-hours."]}}